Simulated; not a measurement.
{"formula": "LaMg6Si2", "space_group": "P4/mmm", "property": "Bader charges", "method": {"name": "r²SCAN, with Bader's analysis of the density", "program": "our DFT code", "known_error": "In our tests on over 100 crystals, our DFT code's and VASP's mean charges of an element differed by 0.01 e in the median, and by about 0.3 e at most, in perchlorates, where our DFT code's match a calculation with all the electrons."}, "notes": ["Sites are numbered by element in the order of the structure's list, and are given only where an element's atoms differ by 0.05 e or more.", "A Bader charge is not an oxidation state: in a salt it's usually smaller, and in an alloy it also counts how the atoms share the space.", "Our own script averages the atoms' charges, and gives any maximum of the density on a bond between two like atoms of a non-metal or metalloid to those atoms.", "Electrons between the atoms, as in an electride, count as an atom's unless the density has a maximum there."], "values": {"mean_charges_e": {"La": 1.39, "Mg": 0.56, "Si": -2.38}, "charges_of_unlike_sites_e": {"Mg1": -0.11, "Mg2": -0.94, "Mg3": 1.11}, "mean_basin_volumes_Å3": {"La": 24.4, "Mg": 16.6, "Si": 36.9}}, "structure": {"cell": {"a": 4.352, "c": 10.446}, "sites": [["La", "1a", 0, 0, 0], ["Mg", "1b", 0, 0, 0.5], ["Mg", "1d", 0.5, 0.5, 0.5], ["Mg", "4i", 0, 0.5, 0.2741], ["Si", "2h", 0.5, 0.5, 0.1141]], "relaxed_in": "r²SCAN", "starting_structure": "a calculated one from the Alexandria database"}, "ground_state": {"method": "r²SCAN", "program": "our DFT code", "energy_above_hull_meV_per_atom": 16, "magnetic_order": "none"}, "run_times": {"this_property": ["Our DFT code, r²SCAN single point with Bader charges (9 atoms, 432 k-points): 19 s on 4 vCPUs (AMD EPYC)."]}}